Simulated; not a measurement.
{"formula": "GaAl3P4", "space_group": "P-43m", "property": "phonon spectrum", "method": {"name": "harmonic phonons by finite displacements in r²SCAN", "program": "Our DFT code for the forces and phonopy 4.13 for the interpolation, with our own scripts for the force constants and sums", "known_error": "In our tests of r²SCAN on insulators without moments, the highest optical frequency at Γ, without any longitudinal shift, was typically 1.3% from the measured one (91 crystals) and the entropy at 298 K 1.2% (62), with nine in ten within about 6 and 4%, but one soft polar mode was 30% too low."}, "notes": ["The force constants are from frozen waves at 10 distinct wavevectors, on a superlattice that is at least 21 Å across.", "The LO–TO splitting is from Born charges and ε∞ found by perturbation theory in our DFT code with r²SCAN.", "The optical frequencies at Γ are without the shift of the longitudinal modes.", "The sums over the modes are given whether or not the crystal survives to each temperature, and leave out anharmonicity and thermal expansion.", "An instability between the calculated wavevectors could be missed, as could a weak one to a uniform strain.", "The Debye temperature is that of a Debye spectrum with the same mean frequency, and can lie far from the usual one, which rests on the sound waves.", "The dispersion's lines are in the reciprocal axes of the conventional cell, and run from Γ up to the wave that doubles the primitive cell. A point with * is interpolated, which is least sure for the lowest branches, and can make a real mode imaginary. At ζ = 0 the longitudinal modes have their shift for that direction.", "The remaining notes are on the crystal's structure and ground state.", "The gap in r²SCAN is typically 20 to 30% too narrow, by our tests."], "structure": {"cell": {"a": 5.474}, "sites": [["Ga", "1a", 0, 0, 0], ["Al", "3c", 0, 0.5, 0.5], ["P", "4e", 0.2502, 0.2502, 0.2502]], "relaxed_in": "r²SCAN", "starting_structure": "an ordered model of a disordered alloy, made by putting other elements into a structure from the Materials Project or the Crystallography Open Database and relaxing it with the learned potential PET-OMat"}, "values": {"has_imaginary_modes": false, "highest_frequency_cm-1": 488, "optical_frequencies_at_gamma_cm-1": [127, 127, 127, 157, 157, 157, 323, 323, 323, 355, 366, 366, 415, 415, 415, 417, 417, 417, 439, 439, 439], "highest_longitudinal_frequency_at_gamma_cm-1": 488, "frequencies_at_zone_boundary_cm-1": {"R": [90, 90, 90, 112, 112, 116, 116, 116, 298, 298, 298, 341, 363, 363, 363, 407, 416, 416, 416, 429, 429, 429, 433, 433], "X": [102, 102, 127, 127, 138, 189, 195, 195, 210, 223, 302, 302, 324, 333, 377, 391, 391, 421, 421, 425, 425, 434, 460, 477], "M": [108, 108, 130, 135, 137, 184, 184, 190, 250, 250, 262, 266, 340, 340, 375, 405, 408, 416, 416, 422, 426, 447, 447, 451]}, "dispersion_cm-1": {"(ζ, 0, 0)": {"ζ = 0": [0, 0, 0, 127, 127, 127, 157, 157, 157, 323, 323, 328, 355, 366, 366, 415, 415, 415, 417, 417, 417, 439, 439, 488], "ζ = 1/8*": [37, 37, 53, 129, 129, 132, 161, 161, 162, 317, 321, 321, 355, 360, 362, 412, 412, 417, 417, 419, 426, 437, 437, 487], "ζ = 1/4": [69, 69, 102, 132, 132, 145, 172, 172, 173, 293, 315, 315, 339, 348, 370, 402, 402, 418, 418, 427, 433, 433, 441, 485], "ζ = 3/8*": [92, 92, 130, 130, 131, 174, 184, 188, 188, 258, 306, 306, 328, 337, 375, 394, 394, 419, 419, 428, 428, 432, 454, 480], "ζ = 1/2": [102, 102, 127, 127, 138, 189, 195, 195, 210, 223, 302, 302, 324, 333, 377, 391, 391, 421, 421, 425, 425, 434, 460, 477]}, "(ζ, ζ, 0)": {"ζ = 0": [0, 0, 0, 127, 127, 127, 157, 157, 157, 323, 323, 328, 355, 366, 366, 415, 415, 415, 417, 417, 417, 439, 439, 488], "ζ = 1/8*": [38, 53, 80, 129, 133, 137, 159, 163, 172, 312, 315, 319, 351, 353, 364, 408, 414, 415, 417, 425, 427, 436, 437, 484], "ζ = 1/4": [72, 96, 126, 133, 148, 161, 166, 175, 199, 282, 284, 308, 339, 341, 373, 396, 411, 414, 419, 430, 432, 437, 438, 473], "ζ = 3/8*": [97, 118, 128, 133, 150, 166, 182, 199, 220, 255, 266, 287, 338, 340, 376, 395, 408, 415, 422, 423, 427, 444, 445, 459], "ζ = 1/2": [108, 108, 130, 135, 137, 184, 184, 190, 250, 250, 262, 266, 340, 340, 375, 405, 408, 416, 416, 422, 426, 447, 447, 451]}, "(ζ, ζ, ζ)": {"ζ = 0": [0, 0, 0, 127, 127, 127, 157, 157, 157, 323, 323, 328, 355, 366, 366, 415, 415, 415, 417, 417, 417, 439, 439, 488], "ζ = 1/8*": [50, 50, 101, 130, 130, 147, 155, 173, 173, 309, 312, 312, 349, 349, 365, 411, 413, 413, 416, 428, 428, 436, 436, 481], "ζ = 1/4": [81, 81, 127, 127, 140, 146, 190, 190, 213, 280, 280, 290, 344, 344, 371, 405, 411, 411, 419, 431, 431, 439, 439, 464], "ζ = 3/8*": [93, 93, 116, 118, 118, 128, 150, 150, 274, 287, 287, 314, 353, 353, 365, 406, 414, 414, 425, 431, 431, 436, 437, 437], "ζ = 1/2": [90, 90, 90, 112, 112, 116, 116, 116, 298, 298, 298, 341, 363, 363, 363, 407, 416, 416, 416, 429, 429, 429, 433, 433]}}, "density_of_states": {"bin_width_cm-1": 25, "percent_of_modes": [0, 0, 1, 4, 6, 11, 5, 6, 2, 2, 3, 6, 3, 8, 4, 4, 14, 16, 3, 1]}, "mean_frequency_cm-1": 294, "mean_frequency_by_element_cm-1": {"Ga": 175, "Al": 313, "P": 309}, "debye_temperature_of_the_mean_frequency_K": 564, "widest_gap_cm-1": 14, "branch_groups": [{"branches": 15, "range_cm-1": [0, 377], "kinetic_energy_percent": {"P": 52, "Al": 28, "Ga": 20}}, {"branches": 9, "range_cm-1": [391, 488], "kinetic_energy_percent": {"Al": 53, "P": 47}}], "zero_point_energy_meV_per_atom": 54.7, "vibrational_free_energy_meV_per_atom": {"50 K": 55, "100 K": 53, "200 K": 43, "298 K": 25, "600 K": -70, "1000 K": -252}, "vibrational_entropy_J_per_K_mol_atoms": {"50 K": 1.2, "100 K": 5.1, "200 K": 14.0, "298 K": 21.6, "600 K": 37.4, "1000 K": 49.7}, "isochoric_heat_capacity_J_per_K_mol_atoms": {"50 K": 3.0, "100 K": 8.8, "200 K": 17.1, "298 K": 20.7, "600 K": 23.8, "1000 K": 24.5}, "isochoric_specific_heat_at_298_K_J_per_g_K": 0.604, "mean_on_site_force_constant_N_per_m": {"Ga": 164, "Al": 182, "P": 200}, "rms_displacement_along_one_axis_at_298_K_Å": {"Ga": 0.084, "Al": 0.083, "P": 0.078}, "rms_displacement_along_one_axis_at_0_K_Å": {"Ga": 0.042, "Al": 0.051, "P": 0.047}}, "ground_state": {"method": "r²SCAN", "program": "our DFT code", "energy_above_hull_meV_per_atom": 3, "magnetic_order": "none"}, "repeats": [{"of": "harmonic phonons", "report": ["VASP repeated the harmonic phonons with r²SCAN, on our DFT code's structure, at all its wavevectors. The Born charges and ε∞ are our DFT code's.", "Stability of the harmonic phonons in r²SCAN: no mode is imaginary at the wavevectors that were calculated, and the interpolation finds none between them, though it can miss a weak instability to a uniform strain.", "At Γ the optical modes are at 127 (×3), 158 (×3), 324 (×3), 355, 365 (×2), 415 (×3), 416 (×3) and 439 (×3) cm⁻¹. That is without the field of a longitudinal wave, with which the highest is 488 cm⁻¹. No mode elsewhere is higher.", "On the zone's boundary, where a wave doubles the cell, the lowest mode at each point is 90 cm⁻¹ at R, 103 cm⁻¹ at X and 108 cm⁻¹ at M. The softest has 60% of its kinetic energy on Ga and 31% on P. Ga moves furthest.", "Branches, with each element's share of their kinetic energy: 15 from 0 to 378 cm⁻¹ (52% P, 28% Al, 20% Ga); 9 from 391 to 488 cm⁻¹ (53% Al, 47% P). The gap between them is 13 cm⁻¹ wide, and the frequency of its upper edge is 1.03 times that of its lower edge.", "The mean frequency is 294 cm⁻¹. By element it is 175 for Ga, 313 for Al and 310 for P. At 298 K the root-mean-square displacement along one axis is 0.083 Å for Ga, 0.083 Å for Al and 0.078 Å for P.", "The zero-point energy is 54.7 meV per atom, and the vibrational free energy, with it, is 25 meV per atom at 298 K, −70 at 600 K and −252 at 1000 K. At 298 K the entropy is 21.6 and the heat capacity at constant volume 20.7 J/(K·mol of atoms), which is 83% of 3R. These leave out anharmonicity and thermal expansion.", "For this check both codes moved the atoms by about 0.025 Å, and not the first run's 0.003, so our test by energy that the electrons kept their state is looser. VASP's energy at rest isn't tested, since the codes' energies can't be compared.", "VASP repeated the forces on our DFT code's structure."], "run_times": {"this_calculation": ["Our DFT code, r²SCAN single point, 4 runs (8 atoms, 128 k-points): 10 to 12 s each on 4 vCPUs (AMD EPYC), summing to 43 s.", "Our DFT code, r²SCAN single point, 44 runs: from 7 s (16 atoms, 64 k-points) to 18 s (32 atoms, 32 k-points) on 16 vCPUs (AMD EPYC), summing to 8.6 min.", "phonopy, phonon spectrum and thermal properties from given force constants (8 atoms): 2 s on 4 vCPUs (Intel Xeon)."]}}], "notes_on_the_results": {"notes": ["The zone's boundary is listed only where a wave doubles the cell. The softest mode there has 60% of its kinetic energy on Ga and 31% on P. Ga moves furthest."]}, "run_times": {"this_property": ["Our DFT code, r²SCAN single point, 5 runs (8 atoms, 128 k-points): 7 to 13 s each on 4 vCPUs (AMD EPYC), summing to 58 s.", "Our DFT code, r²SCAN single point, 44 runs: from 6 s (16 atoms, 64 k-points) to 16 s (32 atoms, 32 k-points) on 16 vCPUs (AMD EPYC), summing to 8.1 min.", "Our DFT code, r²SCAN DFPT permittivity and Born charges with their ground state (8 atoms, 5×5×5 k-mesh, 5×5×5 k-mesh for the density and further k-points of its own for the field's response): 14 s on 4 vCPUs (AMD EPYC).", "phonopy, phonon spectrum and thermal properties from given force constants (8 atoms): 2 s on 4 vCPUs (Intel Xeon).", "phonopy, phonon density of states from given force constants (8 atoms): 2 s on 4 vCPUs (Intel Xeon).", "phonopy, phonon dispersion from given force constants (8 atoms): 2 s on 4 vCPUs (Intel Xeon).", "Together these used 2.2 vCPU-hours."]}}